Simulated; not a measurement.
{"property": "hyperfine couplings of a paramagnetic defect, as ESR and ENDOR would see them", "host": "wurtzite ZnO", "formula": "ZnO", "defect": "Bi on a site of Zn", "symbol": "Bi_Zn", "charge": 2, "spin_S": "1/2", "method": "Every coupling is calculated by DFT, and not measured, in the plane-wave PAW program VASP 6.6.1 (a patched build), with the tensors as in Szász, Hornos, Marsman and Gali (Phys. Rev. B 88, 075202). Each is under its method's name: the screened hybrid HSE06; DD-PBE0, an unscreened hybrid with a share of 1/ε∞ = 0.229 of exact exchange (with ε∞ from r²SCAN in our DFT code); the meta-GGA r²SCAN; or the GGA PBEsol. With less exact exchange a trapped carrier tends to spread further. The cell has 140 sites, on r²SCAN's lattice from our DFT code, with the Γ point alone, a cutoff of 400 eV and the PAW files Bi_d, O and Zn_GW. The starting structure and the spin came from an earlier search over sites, shapes and spins, in r²SCAN and HSE06 in our DFT code. HSE06 relaxed it at that spin, aiming at forces under 0.05 eV/Å. Each method was then made self-consistent at that one structure and spin, from HSE06's orbitals. To show the one k-point's error, which is probably smaller in the hybrids, PBEsol was also run on a 2×2×2 Monkhorst–Pack mesh. The contact term includes VASP's perturbative term for the core's polarisation at O, which VASP finds with a GGA's potential in every method. It leaves out the frozen core's polarisation at Bi and Zn. No quadrupole coupling is given for Bi, as the field gradient there depends too much on the PAW file or on spin–orbit coupling. The calculation is scalar-relativistic, with no spin–orbit coupling, and so has no g shift and no orbital term. It has no vibrations either. Nuclear spins, moments and abundances are from EasySpin's table, after Stone (IAEA INDC(NDS)-0658 and 0650). For Zn the quadrupole moment is from Stone's later table (INDC(NDS)-0833).", "lab_check": "For nuclei other than transition-metal guests' own, the method passed its check against 73 measured couplings of 45 centres: HSE06's median error in a coupling's size was 7%, with 65 within 30%. DD-PBE0's was 7%, r²SCAN's 10% and PBEsol's 19%. HSE06's median error in 16 measured quadrupole couplings' sizes was 8%, and 58 of 71 centres had the point group of their source's model. Signs weren't checked, and many of the measured values were read from abstracts or from others' tables. Another 8 measured centres have no finished calculation.", "known_error": "In tests in HSE06 on a few centres, the largest coupling of the atom with the most spin changed by up to 7% in a cell twice as large (5 centres, in SiC, AlN, Si₃N₄ and HfO₂), by up to 3% with a higher cutoff and finer grids (9 centres), and by under 1% when relaxed further (10). In the first two of those tests, weaker couplings changed by up to 11% and 6%. All of those were at the Γ point. For five more centres in smaller cells of InGaZnO₄, In₂O₃ and ZnO, three of them at a mean-value point, the higher cutoff and finer grids changed none by over 4%. In narrower gaps the spin reaches further, and the errors are larger: for Se⁺ in Si, in PBEsol, 512 sites on a mesh changed the nearest Si's coupling by about 20%, and a weaker one by over a factor of two. Each PAW file was tested on a few small radicals or free ions, against all-electron X2C in PySCF in the same functional, with the coupling's operator by our own code. Each isotope below has VASP's error in a for the worst test with s-like spin, and for the worst with pure p or d spin, whose a comes from polarisation alone, where there was such a test. Those errors are percentages of the all-electron HSE06 value, and a positive one lies on the side away from zero. With p or d spin, much of r²SCAN's and PBEsol's difference from HSE06 in a is this error in the core's treatment, so b and the atoms' spins compare the functionals more fairly. The field gradients weren't tested in that way. Quadrupole couplings of B, Zn, Ga, Ge and In may be somewhat off. Searching 47 defects again, with three times the random moves, found a state that was over 0.1 eV lower at 5 of their 154 stable charges (3%), all in oxides.", "definitions": "Couplings are for H = S·A·I, with the state's whole spin S, and include the sign of the isotope's magnetic moment. The isotropic part a is the contact term. The axial part b is half of the dipolar principal value of largest size, so an axial tensor has a + 2b along its axis and a − b across it. At g = 2, 28.0 MHz splits a line by 1 mT. Vzz is the electric field gradient's principal value of largest size, and η is |Vxx − Vyy|/|Vzz|. In the methods other than HSE06, b and Vzz are from the principal values whose axes lie nearest to HSE06's. An atom's spin is the net spin, in electrons, of all the space that is nearer to it than to any other atom, so a vacancy's is shared among its neighbours. The parts by angular momentum are those within its PAW sphere, which misses much of a diffuse orbital and can take in some of a neighbour's. Places are in Å from the defect's middle. They and the axes are in the Cartesian frame of the primitive cell below. A small v is a vacancy.", "notes": ["In PBEsol most of the spin has spread or moved to other atoms than HSE06's, as when the level falls in a band, so the values there aren't of the same state.", "In PBEsol a level is partly filled, or a filled one lies above an empty one, so there the state isn't a gapped ground state at this spin."], "structure_in_HSE06": {"in_words": "One Bi lies on a 4-fold site of Zn, with 4 O at 2.10 to 2.11 Å.", "atoms_as_element_x_y_z_spin": ["Bi 0.00 0.00 0.00 0.14", "O 1.74 -1.01 -0.61 0.19", "O -1.74 -1.01 -0.61 0.19", "O 0.00 2.01 -0.61 0.19", "O 0.00 0.00 2.11 0.16"]}, "spin_on_all_atoms_by_element": {"HSE06": {"Bi": 0.14, "O": 0.82, "Zn": 0.04}, "DD-PBE0": {"Bi": 0.14, "O": 0.82, "Zn": 0.04}, "r²SCAN": {"Bi": 0.13, "O": 0.79, "Zn": 0.07}, "PBEsol": {"Bi": 0.06, "O": 0.75, "Zn": 0.19}, "PBEsol on the mesh": {"Bi": 0.13, "O": 0.8, "Zn": 0.07}}, "isotopes": {"²⁰⁹Bi": {"I": "9/2", "γ/2π_MHz/T": 6.962, "Q_barn": -0.516, "natural_abundance_percent": 100.0, "tests_on_radicals": {"with s-like spin": {"all_electron_a_in_HSE06_MHz": 4787, "VASP's_error_percent": {"HSE06": 11, "r²SCAN": 16, "PBEsol": 15}}, "with pure p spin": {"all_electron_a_in_HSE06_MHz": -1416, "VASP's_error_percent": {"HSE06": 11, "r²SCAN": 11, "PBEsol": 9}}, "VASP's_error_in_b_in_HSE06_percent": 3}}, "¹⁷O": {"I": "5/2", "γ/2π_MHz/T": -5.774, "Q_barn": -0.0256, "natural_abundance_percent": 0.038, "tests_on_radicals": {"with s-like spin": {"all_electron_a_in_HSE06_MHz": -275, "VASP's_error_percent": {"HSE06": 3, "r²SCAN": 15, "PBEsol": 6}}, "with pure p spin": {"all_electron_a_in_HSE06_MHz": -58.8, "VASP's_error_percent": {"HSE06": 5, "r²SCAN": 69, "PBEsol": 19}}, "VASP's_error_in_b_in_HSE06_percent": 2}}, "⁶⁷Zn": {"I": "5/2", "γ/2π_MHz/T": 2.669, "Q_barn": 0.122, "natural_abundance_percent": 4.1, "tests_on_radicals": {"with s-like spin": {"all_electron_a_in_HSE06_MHz": 577, "VASP's_error_percent": {"HSE06": -2, "r²SCAN": -1, "PBEsol": 0}}, "VASP's_error_in_b_in_HSE06_percent": 3}}}, "about_the_shells": "No symmetry was imposed on the runs. The approximate point group has those of the crystal's operations that keep the nearby atoms within 0.07 Å (0.2 Å in a flexible network, if its bonds match), and the main spins and their couplings within 15%, in HSE06 or on a mesh if one was run. Spins and tensors are averaged over it, since the supercell and its k-point often have less symmetry than the defect. Where they split like nuclei by more than that, the group found is too low. A shell is the nuclei of one element that lie about as far from the defect's middle and whose principal values match within about 5% of the largest, by symmetry or by chance. Its values are their mean, and its place, neighbours and axis are those of one of them. Only the defect's own atoms, those with the most spin and the most strongly coupled are given, and none that lies nearly as close to the defect's image in the next cell. The values are for one frozen structure, whose spin can be gathered on fewer atoms than ESR finds. A real centre that hops or tunnels between like distortions shows their average, and one on another of the host's sites may differ.", "approximate_point_group": "C3v", "shells": [{"nucleus": "²⁰⁹Bi", "count": 1, "role": "the defect's own", "place_Å": "0.00 0.00 0.00", "from_the_nearest_atom_with_the_most_spin_Å": 2.1, "neighbours": "4 O at 2.10 to 2.11 Å", "spin_on_each_atom": {"HSE06": 0.14, "DD-PBE0": 0.14, "r²SCAN": 0.134, "PBEsol": 0.059, "PBEsol on the mesh": 0.131}, "spin_in_its_sphere_in_HSE06": {"s": 0.166, "p": -0.075, "d": -0.001}, "isotropic_a_MHz": {"HSE06": 19480, "DD-PBE0": 19177, "r²SCAN": 17293, "PBEsol": 6468, "PBEsol on the mesh": 14840}, "axial_b_MHz": {"HSE06": 12.3, "DD-PBE0": 11.7, "r²SCAN": 8.15, "PBEsol": 2.31, "PBEsol on the mesh": 4.11}, "principal_values_in_HSE06_MHz": [19504, 19467, 19467]}, {"nucleus": "¹⁷O", "count": 3, "role": "the one with the most spin in HSE06", "place_Å": "1.74 -1.01 -0.61", "neighbours": "3 Zn at 2.05 to 2.08 Å and 1 Bi at 2.10 Å", "spin_on_each_atom": {"HSE06": 0.194, "DD-PBE0": 0.192, "r²SCAN": 0.175, "PBEsol": 0.074, "PBEsol on the mesh": 0.156}, "spin_in_its_sphere_in_HSE06": {"s": 0.009, "p": 0.172}, "isotropic_a_MHz": {"HSE06": -64.0, "DD-PBE0": -62.5, "r²SCAN": -62.7, "PBEsol": -21.7, "PBEsol on the mesh": -34.5}, "core's_part_of_a_in_HSE06_MHz": 28.4, "axial_b_MHz": {"HSE06": -34.2, "DD-PBE0": -33.8, "r²SCAN": -30.1, "PBEsol": -11.7, "PBEsol on the mesh": -26.0}, "principal_values_in_HSE06_MHz": [-132, -30.0, -29.6], "axis_of_b_in_HSE06": "0.82 -0.47 -0.32", "quadrupole_coupling_eQVzz/h_MHz": {"HSE06": -4.36, "DD-PBE0": -4.31, "r²SCAN": -4.05, "PBEsol": -2.61, "PBEsol on the mesh": -3.15}, "η_in_HSE06": 0.09}, {"nucleus": "¹⁷O", "count": 1, "place_Å": "0.00 0.00 2.11", "from_the_nearest_atom_with_the_most_spin_Å": 3.38, "neighbours": "3 Zn at 2.06 to 2.07 Å and 1 Bi at 2.11 Å", "spin_on_each_atom": {"HSE06": 0.161, "DD-PBE0": 0.16, "r²SCAN": 0.147, "PBEsol": 0.061, "PBEsol on the mesh": 0.134}, "spin_in_its_sphere_in_HSE06": {"s": 0.008, "p": 0.142}, "isotropic_a_MHz": {"HSE06": -60.9, "DD-PBE0": -59.7, "r²SCAN": -59.4, "PBEsol": -22.0, "PBEsol on the mesh": -34.1}, "core's_part_of_a_in_HSE06_MHz": 23.2, "axial_b_MHz": {"HSE06": -28.6, "DD-PBE0": -28.4, "r²SCAN": -25.4, "PBEsol": -9.29, "PBEsol on the mesh": -22.3}, "principal_values_in_HSE06_MHz": [-118, -32.2, -32.2], "axis_of_b_in_HSE06": "0.00 0.00 1.00", "quadrupole_coupling_eQVzz/h_MHz": {"HSE06": -4.02, "DD-PBE0": -3.97, "r²SCAN": -3.78, "PBEsol": -2.57, "PBEsol on the mesh": -3.01}, "η_in_HSE06": 0.0}, {"nucleus": "¹⁷O", "count": 1, "place_Å": "0.00 0.00 -3.05", "from_the_nearest_atom_with_the_most_spin_Å": 3.16, "neighbours": "4 Zn at 1.98 to 2.07 Å", "spin_on_each_atom": {"HSE06": 0.011, "DD-PBE0": 0.011, "r²SCAN": 0.015, "PBEsol": 0.012, "PBEsol on the mesh": 0.018}, "spin_in_its_sphere_in_HSE06": {"p": 0.009}, "isotropic_a_MHz": {"HSE06": -2.95, "DD-PBE0": -2.92, "r²SCAN": -3.87, "PBEsol": -2.06, "PBEsol on the mesh": -0.17}, "core's_part_of_a_in_HSE06_MHz": 1.56, "axial_b_MHz": {"HSE06": -2.2, "DD-PBE0": -2.27, "r²SCAN": -2.77, "PBEsol": -1.03, "PBEsol on the mesh": -3.14}, "principal_values_in_HSE06_MHz": [-7.34, -0.75, -0.75], "axis_of_b_in_HSE06": "0.00 0.00 1.00", "quadrupole_coupling_eQVzz/h_MHz": {"HSE06": 0.21, "DD-PBE0": 0.21, "r²SCAN": 0.18, "PBEsol": 0.37, "PBEsol on the mesh": 0.31}, "η_in_HSE06": 0.0}, {"nucleus": "⁶⁷Zn", "count": 3, "place_Å": "1.68 -0.98 -2.68", "from_the_nearest_atom_with_the_most_spin_Å": 2.08, "neighbours": "4 O at 1.93 to 2.08 Å", "spin_on_each_atom": {"HSE06": 0.001, "DD-PBE0": 0.001, "r²SCAN": 0.003, "PBEsol": 0.003, "PBEsol on the mesh": 0.003}, "spin_in_its_sphere_in_HSE06": {"s": -0.001, "d": 0.002}, "isotropic_a_MHz": {"HSE06": -4.02, "DD-PBE0": -3.99, "r²SCAN": -4.36, "PBEsol": -2.24, "PBEsol on the mesh": -4.02}, "axial_b_MHz": {"HSE06": 0.39, "DD-PBE0": 0.4, "r²SCAN": 0.57, "PBEsol": 0.19, "PBEsol on the mesh": 0.56}, "principal_values_in_HSE06_MHz": [-4.43, -4.39, -3.25], "axis_of_b_in_HSE06": "0.41 -0.23 0.88", "quadrupole_coupling_eQVzz/h_MHz": {"HSE06": 19.5, "DD-PBE0": 19.5, "r²SCAN": 19.1, "PBEsol": 17.6, "PBEsol on the mesh": 18.4}, "η_in_HSE06": 0.5}, {"nucleus": "¹⁷O", "count": 6, "place_Å": "3.28 -3.76 -0.57", "from_the_nearest_atom_with_the_most_spin_Å": 3.15, "neighbours": "4 Zn at 1.92 to 1.98 Å", "spin_on_each_atom": {"HSE06": 0.005, "DD-PBE0": 0.005, "r²SCAN": 0.007, "PBEsol": 0.008, "PBEsol on the mesh": 0.008}, "spin_in_its_sphere_in_HSE06": {"p": 0.004}, "isotropic_a_MHz": {"HSE06": -2.57, "DD-PBE0": -2.64, "r²SCAN": -3.68, "PBEsol": -2.84, "PBEsol on the mesh": -0.17}, "core's_part_of_a_in_HSE06_MHz": 0.62, "axial_b_MHz": {"HSE06": -0.85, "DD-PBE0": -0.86, "r²SCAN": -1.08, "PBEsol": -0.53, "PBEsol on the mesh": -1.35}, "principal_values_in_HSE06_MHz": [-4.27, -1.74, -1.71], "axis_of_b_in_HSE06": "-0.57 0.82 0.05", "quadrupole_coupling_eQVzz/h_MHz": {"HSE06": -0.39, "DD-PBE0": -0.39, "r²SCAN": -0.38, "PBEsol": -0.37, "PBEsol on the mesh": -0.37}, "η_in_HSE06": 0.12}, {"nucleus": "¹⁷O", "count": 3, "place_Å": "0.00 1.86 4.69", "from_the_nearest_atom_with_the_most_spin_Å": 5.3, "neighbours": "4 Zn at 1.93 to 1.98 Å", "spin_on_each_atom": {"HSE06": 0.004, "DD-PBE0": 0.004, "r²SCAN": 0.005, "PBEsol": 0.008, "PBEsol on the mesh": 0.006}, "spin_in_its_sphere_in_HSE06": {"p": 0.003}, "isotropic_a_MHz": {"HSE06": -2.74, "DD-PBE0": -2.84, "r²SCAN": -4.17, "PBEsol": -3.49, "PBEsol on the mesh": -0.2}, "core's_part_of_a_in_HSE06_MHz": 0.47, "axial_b_MHz": {"HSE06": -0.68, "DD-PBE0": -0.69, "r²SCAN": -0.79, "PBEsol": -0.21, "PBEsol on the mesh": -0.94}, "principal_values_in_HSE06_MHz": [-4.1, -2.06, -2.05], "axis_of_b_in_HSE06": "0.00 0.53 0.85", "quadrupole_coupling_eQVzz/h_MHz": {"HSE06": -0.41, "DD-PBE0": -0.41, "r²SCAN": -0.4, "PBEsol": -0.32, "PBEsol on the mesh": -0.36}, "η_in_HSE06": 0.31}, {"nucleus": "⁶⁷Zn", "count": 6, "place_Å": "1.67 -2.94 0.08", "from_the_nearest_atom_with_the_most_spin_Å": 2.05, "neighbours": "4 O at 1.92 to 2.05 Å", "spin_on_each_atom": {"HSE06": 0.001, "DD-PBE0": 0.002, "r²SCAN": 0.003, "PBEsol": 0.003, "PBEsol on the mesh": 0.003}, "spin_in_its_sphere_in_HSE06": {"s": -0.001, "d": 0.002}, "isotropic_a_MHz": {"HSE06": -2.86, "DD-PBE0": -2.8, "r²SCAN": -3.23, "PBEsol": -1.05, "PBEsol on the mesh": -4.15}, "axial_b_MHz": {"HSE06": 0.34, "DD-PBE0": 0.34, "r²SCAN": 0.41, "PBEsol": 0.14, "PBEsol on the mesh": 0.42}, "principal_values_in_HSE06_MHz": [-3.37, -3.02, -2.19], "axis_of_b_in_HSE06": "0.26 0.87 -0.43", "quadrupole_coupling_eQVzz/h_MHz": {"HSE06": 16.3, "DD-PBE0": 16.3, "r²SCAN": 15.9, "PBEsol": 14.6, "PBEsol on the mesh": 15.2}, "η_in_HSE06": 0.39}], "agreement_between_methods": {"about": "Each is against HSE06. The overlap is 1 − Σ|s − s′|/Σ(|s| + |s′|) over all atoms, and is 1 where their spins are the same. The counts and the mean are over the shells above that have a principal value of 5 MHz or more in HSE06, and the mean is of the changes' sizes, in the principal value whose axis lies nearest to that of HSE06's largest. DD-PBE0 has nearly HSE06's share of exact exchange in this host, so their agreement is little test.", "DD-PBE0": {"overlap_of_the_atoms'_spins": 0.99, "shells_with_the_same_sign_of_a": "4 of 4", "same_strongest_shell": true, "mean_change_in_the_largest_principal_value_percent": 2}, "r²SCAN": {"overlap_of_the_atoms'_spins": 0.92, "shells_with_the_same_sign_of_a": "4 of 4", "same_strongest_shell": true, "mean_change_in_the_largest_principal_value_percent": 13}, "PBEsol": {"overlap_of_the_atoms'_spins": 0.46, "shells_with_the_same_sign_of_a": "4 of 4", "same_strongest_shell": true, "mean_change_in_the_largest_principal_value_percent": 61}}, "host_crystal": {"space_group": "P6_3mc", "primitive_cell_Å": ["3.2354 0.0000 0.0000", "-1.6177 2.8020 0.0000", "0.0000 0.0000 5.2115"], "supercell_matrix": [[2, 4, -1], [1, -3, -1], [-4, -3, -1]], "nearest_image_Å": 12.4}, "run_times": ["a rough start in PBEsol or PBEsol+U, an HSE06 relaxation, and the couplings in HSE06 and then in the three other methods, and in PBEsol on a mesh, in VASP (140 atoms): 5,638 s on 32 vCPUs (AMD EPYC)."]}